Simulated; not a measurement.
{"formula": "Li4MgReO6", "space_group": "C2", "property": "effective masses", "method": {"name": "r²SCAN without spin–orbit coupling or phonons, as the bare bands' conductivity masses, averaged over each edge's carriers at 300 K", "program": "The DFT code and BoltzTraP2 26.3.1"}, "notes": ["A carrier's mass is the harmonic mean over directions.", "The distance to the next band is the least at one k-point, among the states within 0.1 eV of the edge.", "Spin–orbit coupling on its heavy atoms can change the masses markedly.", "The moments are held in their order, which a real crystal may have lost at 300 K. Another order, even of nearly the same energy, can halve or double a heavy mass.", "The remaining notes are on the crystal's structure and ground state.", "The magnetic orders were compared without spin–orbit coupling, which is strong on Re, and can change which is lowest.", "r²SCAN can choose the wrong magnetic order, or give one to a crystal that really has none."], "caution": "Some of these results are doubtful; see the notes after them.", "values": {"electron_mass_mₑ": 4.8, "electron_masses_by_direction_mₑ": {"at 6° from a": 2.3, "at 6° from the normal to the ab plane": 7.2, "along b": 22}, "electron_density_of_states_mass_mₑ": 7.4, "effective_density_of_conduction_states_at_300_K_per_cm3": 5e+20, "distance_to_the_next_conduction_band_of_its_spin_eV": 0.11, "hole_mass_mₑ": 11, "hole_masses_by_direction_mₑ": {"along b": 6.0, "at 5° from the normal to the bc plane": 13, "at 5° from c": 46}, "hole_density_of_states_mass_mₑ": 14, "effective_density_of_valence_states_at_300_K_per_cm3": 1.3e+21, "distance_to_the_next_valence_band_of_its_spin_eV": 2.28}, "structure": {"cell": {"a": 5.071, "b": 8.881, "c": 5.042, "beta": 109.24}, "sites": [["Li", "2a", 0, 0, 0], ["Li", "2a", 0, 0.3121, 0], ["Li", "2a", 0, 0.6736, 0], ["Li", "2b", 0, 0.1683, 0.5], ["Mg", "2b", 0, 0.8257, 0.5], ["Re", "2b", 0, 0.4963, 0.5], ["O", "4c", 0.2285, 0.6542, 0.7371], ["O", "4c", 0.2301, 0.4918, 0.2775], ["O", "4c", 0.2403, 0.341, 0.7354]], "relaxed_in": "r²SCAN", "starting_structure": "a calculated one from the Open Quantum Materials Database"}, "ground_state": {"method": "r²SCAN", "program": "dft", "energy_above_hull_meV_per_atom": 24, "magnetic_order": "antiferromagnetic"}, "notes_on_the_results": {"notes": ["The gap of these bands, 0.44 eV, is well under HSE06's, 1.69, but HSE06 can overstate the gaps of such compounds, so either may be the nearer.", "The real crystal may be a metal, without these band edges.", "The magnetic cell is twice as large as the crystal's primitive cell. That folds the bands, so the next band can be the same one, brought from another wavevector.", "The remaining notes are on the crystal's structure and ground state.", "Without a U, the gap in r²SCAN of a compound with moments on an open d shell can be several times too narrow."], "on_the_method": {"known_error": "We have no test on magnets or on bands as narrow as its electrons' and holes', whose masses depend strongly on the functional, and whose real carriers often hop as small polarons."}}, "run_times": {"this_property": ["r²SCAN single point with band energies, 6 runs (24 atoms, 225 k-points, spin-polarised): from 30 s (bands at 2 k-points) to 1.9 min (bands at 320 k-points) on 16 vCPUs (Intel Xeon), summing to 7.1 min.", "BoltzTraP2, band interpolation and Boltzmann transport (24 atoms, 8 bands, 342 irreducible k-points): 8 s on 4 vCPUs (AMD EPYC).", "Together these used 1.9 vCPU-hours."]}}